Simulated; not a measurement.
{"formula": "CaMg3Si4O12", "space_group": "C2", "property": "spontaneous polarisation and its reversal", "method": {"name": "r²SCAN, by the Berry phase along a path from a relaxed non-polar structure, at 0 K", "program": "The DFT code, with our own scripts for that structure, the path, the branch and the barrier", "known_error": "In our tests on 22 ferroelectric phases, the polarisation at 0 K was typically 28% from the one measured at finite temperature and usually too high, by half or more in all five with barriers under 5 meV per atom. At worst it was 6.6 times the measured one in SrBi₂Ta₂O₉ and 3.5 times in Sn₂P₂S₆, or 1.9 and 2.3 times other published values, which we took up only after seeing those misses. No measurement tests the barrier or the field."}, "notes": ["The polarisation by this route is the change from the reference, a non-polar structure halfway to the reversed crystal, on the one branch that the Berry phase follows over 7 points of a path from there to the crystal, which are interpolated and not relaxed. It is the charge that this route carries, and one that moves other atoms, or turns whole molecules, can give another size or the opposite sign.", "The reference was relaxed with its symmetry held, and is given with its own axes, origin and order of sites.", "The shifts of the crystal's sites run from the reference to the crystal, and are measured from the mean of the O atoms.", "The reference is the top of the path. Another route could be easier.", "The ideal field comes from the path's steepest slope of the energy against the polarisation, with the whole crystal turning over at once. Real crystals switch at far lower fields, by moving the walls between domains, if they don't break down first.", "Of six far references that were found, DFT was given only the two that a learned potential, PET-OMat, chose after relaxing each itself. No value here is the potential's.", "References were sought only in the crystal's primitive cell. An antipolar order that needs a larger cell wasn't tried, and could lie far lower, even below the crystal.", "Beside a near reference, a far one is taken for the top of the polar well only where a firm path with a low barrier leads to it.", "The remaining notes are on the crystal's structure and ground state.", "The gap in r²SCAN is typically 20 to 30% too narrow, by our tests."], "caution": "Some of these results are doubtful; see the notes after them.", "values": {"spontaneous_polarisation_μC_per_cm2": null, "switching_barrier_upper_bound_meV_per_atom": 276, "polar_well_depth_upper_bound_meV_per_atom": 276, "ideal_switching_field_upper_bound_MV_per_cm": 185, "polarisation_by_this_route_μC_per_cm2": 55.3, "its_components_along_the_axes_μC_per_cm2": {"b": -55.3}, "quanta_between_branches_μC_per_cm2": {"b": 65.8}, "shifts_along_the_polarisation_Å": {"Ca": 1.0, "Mg1": 0.04, "Mg2": -0.22, "Mg3": 0.06, "Si1": 0.64, "Si2": 0.06, "O1": 0.02, "O2": 0.14, "O3": -0.2, "O4": 0.06, "O5": 0.48, "O6": -0.51}, "reference_band_gap_eV": 3.9, "reference_energy_above_the_crystal_meV_per_atom": 276, "reference_structure": {"space_group": "C2/m", "cell": {"a": 10.417, "b": 7.872, "c": 4.988, "beta": 100.69}, "sites": [["Ca", "2a", 0, 0, 0], ["Mg", "2b", 0, 0.5, 0], ["Mg", "4h", 0, 0.3097, 0.5], ["Si", "4e", 0.25, 0.25, 0], ["Si", "4i", 0.2406, 0, 0.4937], ["O", "4i", 0.1876, 0, 0.786], ["O", "4i", 0.3952, 0, 0.6052], ["O", "8j", 0.1036, 0.308, 0.865], ["O", "8j", 0.1787, 0.1593, 0.2936]]}}, "structure": {"cell": {"a": 9.721, "b": 8.889, "c": 5.247, "beta": 107.2}, "sites": [["Ca", "2a", 0, 0.0005, 0], ["Mg", "2a", 0, 0.6086, 0], ["Mg", "2b", 0, 0.447, 0.5], ["Mg", "2b", 0, 0.7966, 0.5], ["Si", "4c", 0.2068, 0.2908, 1.0033], ["Si", "4c", 0.2103, 0.1064, 0.5109], ["O", "4c", 0.1157, 0.6105, 0.3944], ["O", "4c", 0.1199, 0.7896, 0.8969], ["O", "4c", 0.1231, 0.4432, 0.8887], ["O", "4c", 0.1388, 0.9467, 0.4226], ["O", "4c", 0.1476, 0.2179, 0.2443], ["O", "4c", 0.1495, 0.1699, 0.7521]], "relaxed_in": "r²SCAN", "starting_structure": "a calculated one from the Materials Project"}, "ground_state": {"method": "r²SCAN", "program": "dft", "energy_above_hull_meV_per_atom": 16, "magnetic_order": "none"}, "notes_on_the_results": {"notes": ["The polarisation is given as this route's and not as the crystal's, since the route carries so little charge for its barrier that a field is unlikely to drive it.", "The path has a gap at every point that was calculated.", "The search went on to far references, which take a large shear, or a shift of over 1.2 Å for some atom or 0.56 Å as a root mean square. Their paths' values are printed only for comparison, since a real crystal may well not switch by so long a route.", "A far one, in space group C222, lies 445 meV per atom above the crystal. Its unrelaxed path's barrier is 493 meV per atom, and it carries 76.2 μC/cm².", "A far one, in space group I222, lies 246 meV per atom above the crystal. Its unrelaxed path's barrier is 774 meV per atom, and it carries 55.3 μC/cm²."]}, "run_times": {"this_property": ["r²SCAN relaxation, 2 runs (20 atoms): 6 s (54 k-points, 2 steps) and 11 s (45 k-points, 9 steps) on 16 vCPUs (AMD EPYC).", "r²SCAN relaxation, 4 runs (20 atoms): from 21 s (54 k-points, 2 steps) to 33 s (45 k-points, 10 steps) on 4 vCPUs, summing to 1.8 min.", "r²SCAN single point (20 atoms, 192 k-points): 8 s on 16 vCPUs (AMD EPYC).", "r²SCAN single point, 2 runs (20 atoms): 24 s (160 k-points) and 29 s (200 k-points) on 4 vCPUs.", "r²SCAN single point with band energies, 3 runs (20 atoms): from 9 s (54 k-points, bands at 104 k-points) to 12 s (45 k-points, bands at 71 k-points) on 16 vCPUs (AMD EPYC), summing to 32 s.", "r²SCAN single point with band energies, 3 runs (20 atoms): from 15 s (54 k-points, bands at 11 k-points) to 17 s (54 k-points, bands at 22 k-points) on 4 vCPUs (AMD EPYC), summing to 48 s.", "r²SCAN single point with Berry-phase polarisation, 18 runs (20 atoms): from 14 s (80 k-points) to 31 s (6×6×6 k-mesh) on 4 vCPUs, summing to 5.9 min.", "r²SCAN single point with Berry-phase polarisation, 9 runs (20 atoms, 6×6×6 k-mesh): 12 to 18 s each on 16 vCPUs (AMD EPYC), summing to 2.3 min.", "The learned potential PET-OMat, screening of polarisation-switching paths (20 atoms, 6 paths): 60 s on 4 vCPUs (AMD EPYC).", "Together these used 93 vCPU-minutes."]}}